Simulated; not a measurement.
{"formula": "Nb3Te0.75Pb0.25", "space_group": "Pm-3n", "property": "random alloy", "of": {"alloy": "Nb3Te1-xPbx", "x": 0.25}, "method": {"name": "r²SCAN on a special quasirandom cell of 64 atoms, at 0 K and without the entropy of mixing", "program": "The DFT code, and icet 4.0 for the arrangement", "known_error": "We have no test on such alloys, and in our tests on eight alloys of two metals, the mixing energy missed the measured or fitted one by 17 meV per atom on average, and by 48 in Cu–Au."}, "notes": ["The cell holds only 4 Pb atoms, so it is a rough stand-in for a random alloy.", "The distances are means over each shared site's 12 nearest atoms."], "values": {"mixing_energy_meV_per_atom": -23.7, "interaction_parameter_eV_per_shared_site": -0.506, "formation_energy_eV_per_atom": -0.19, "net_spin_moment_μB_per_atom": 0.0, "density_g_per_cm3": 9.58, "volume_Å3_per_atom": 18.47, "volume_above_vegards_law_percent": -0.2, "mean_nearest_neighbour_distances_Å": {"Nb–Te": 2.95, "Nb–Pb": 2.98}}, "structure": {"cell": {"a": 5.286}, "sites": [["Nb", "6c", 0.25, 0, 0.5], [{"Te": 0.75, "Pb": 0.25}, "2a", 0, 0, 0]], "relaxed_in": "r²SCAN", "starting_structure": "one between the relaxed Nb3Te and Nb3Pb, both begun in the structure of Nb3Te, which is a measured one from the Crystallography Open Database"}, "ground_state": {"method": "r²SCAN", "program": "dft", "energy_above_hull_meV_per_atom": 7}, "notes_on_the_results": {"notes": ["By a learned potential, Nb3Pb would distort in this structure and gain 5 meV per atom. Its energy and volume leave that out, while the alloy's cell was free to distort, so the mixing energy may be too low, and the departure from Vegard's law may be the distortion's.", "Among measured and predicted phases the hull is of Nb5Te4 (I4/m), Nb5Pb (Pmmm) and Nb, and lies 31 meV per atom below the end members in this structure, from which the mixing energy is taken.", "The mixing energy takes the end members on the cell's own k-points, and would be −24.4 meV per atom with them on their usual meshes. In our tests on small cells of metals, the k-points left errors of up to 4 meV per atom in the mixing energy.", "The cell's spins were started in the ferromagnetic order that was found for Nb3Pb. No other start was tried, so a lower state may exist, and a real alloy's spins may be disordered. The mixing energy is taken from each end member's own lowest state, which for Nb3Te has no moments.", "The cell ended with next to no moment.", "The structure is the supercell's average, in Nb3Te's symmetry, and the atoms lie up to 0.04 Å from its sites. A learned potential took the relaxation's first steps, and DFT finished it.", "The formation energy is relative to bcc Nb, trigonal Te and fcc Pb."]}, "run_times": {"this_property": ["The learned potential PET-MAD, first guess at the structure, which DFT may not use, 2 runs (8 atoms): 11 s each on 4 vCPUs (Intel Xeon).", "r²SCAN single point, 5 runs (8 atoms): from 5 s (686 k-points) to 8 s (256 k-points, spin-polarised, light settings) on 4 vCPUs (AMD EPYC), summing to 32 s.", "r²SCAN relaxation (8 atoms, 256 k-points, 4 steps): 5 s on 4 vCPUs (AMD EPYC).", "r²SCAN single point with band energies (8 atoms, 500 k-points, bands at 78 k-points): 9 s on 4 vCPUs (AMD EPYC).", "r²SCAN single point with density of states (8 atoms, 128 k-points, 1,024-point k-mesh for the density of states): 9 s on 4 vCPUs (AMD EPYC).", "r²SCAN+SOC single point with density of states (8 atoms, 128 k-points, 1,024-point k-mesh for the density of states): 8 s on 16 vCPUs (AMD EPYC).", "r²SCAN single point, 10 runs: from 4 s (8 atoms, 256 k-points, light settings) to 1.8 min (8 atoms, 768 k-points) on 4 vCPUs, summing to 5.2 min.", "r²SCAN single point, 2 runs: 7 s (16 atoms, 128 k-points, spin-polarised, light settings) and 4.8 min (64 atoms, 96 k-points) on 16 vCPUs (Intel Xeon).", "r²SCAN relaxation, 2 runs (8 atoms, 256 k-points, spin-polarised, 4 steps): 19 to 27 s each on 4 vCPUs (Intel Xeon).", "r²SCAN relaxation, 2 runs (64 atoms, 45 k-points, spin-polarised, 4 steps): 12 min each on 16 vCPUs (Intel Xeon).", "r²SCAN single point with band energies, 2 runs (8 atoms, 9×9×9 k-mesh, bands at 68 k-points, spin-polarised): 8 to 13 s each on 16 vCPUs (Intel Xeon).", "The learned potential PET-OMat, relaxations of the shaken end members, with the choice of their supercell (64 atoms): 43 s on 4 vCPUs (AMD EPYC).", "icet and the learned potential PET-OMat, search for a special quasirandom structure, and its relaxation to start DFT from (64 atoms): 27 s on 4 vCPUs (AMD EPYC).", "Together these used 8.3 vCPU-hours.", "Of these, the runs added for a random alloy's supercell (methods run: a learned potential, r²SCAN) used 8.3 vCPU-hours.", "A calculation may also rest on runs that weren't added for it.", "Its runs, timed or not, include those on its pure end members."]}}